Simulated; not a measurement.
{"formula": "As2Te3O11", "space_group": "P-1", "property": "one free layer's structure and bands, and the energy to peel it off the crystal", "method": {"name": "r²SCAN+rVV10, with HSE06 for the gap that is marked so", "program": "dft", "known_error": "In our tests its exfoliation energies lay within the wide scatter of measurements for three crystals and 35% under the one measurement for a fourth, the gaps of 11 monolayers were on average a fifth narrower than tunnelling spectra give on a substrate (which itself narrows them), and the ionisation energies of three dichalcogenides were within 0.15 eV of the usual values on a substrate, so that with the narrow gaps their affinities came out 0.4 to 0.6 eV too large, while wide-gap BN's ionisation energy was 1.5 eV too small. Those tests were all without HSE06."}, "notes": ["Here k is in the reciprocal vectors of the layer's cell.", "The layer's other figures leave out spin–orbit coupling.", "The shortest contact between the crystal's layers is O–O.", "The layer was relaxed with about 14 Å of vacuum between its images, keeping its symmetry, and wasn't tested for distortions or unstable vibrations. Its cell is converged to about 0.3% by its stress, with any steps made between relaxations in fixed cells.", "The space group and the ground state are the bulk crystal's, as are the sizes of the errors in the later notes, though their warnings about the method hold for the layer too.", "The remaining notes are on the crystal's structure and ground state.", "The gap in r²SCAN+rVV10 is typically 20 to 30% too narrow, by our tests."], "caution": "Some of these results are doubtful; see the notes after them.", "values": {"exfoliation_energy_meV_per_Å2": 21.9, "exfoliation_energy_meV_per_atom": 65, "layer_band_gap_eV": 4.21, "layer_gap_is_direct": null, "layer_least_direct_gap_eV": 4.29, "layer_least_direct_gap_at": "a point near k = (0.51, −0.24)", "layer_band_gap_hse06_eV": 5.09, "layer_band_gap_with_spin_orbit_eV": 4.17, "layer_ionisation_energy_eV": 7.02, "layer_electron_affinity_eV": 2.81, "layer_magnetic_order": "none", "layer_thickness_between_outermost_nuclei_Å": 2.41, "layer_strain_when_freed_percent": {"least": -0.6, "greatest": 0.1}, "layer_spacing_in_the_crystal_Å": 4.86, "shortest_contact_between_layers_Å": 2.86}, "structure": {"free_layer": {"layer_group_in_its_standard_setting": "p112/a", "cell": {"a": 6.501, "b": 14.946, "gamma": 102.11}, "columns": ["element", "x", "y", "height_Å"], "atoms": [["As", 0.6888, 0.393, -0.088], ["As", 0.8112, 0.107, -0.088], ["As", 0.1888, 0.893, 0.088], ["As", 0.3112, 0.607, 0.088], ["Te", 0.1939, 0.3919, -1.206], ["Te", 0.3061, 0.1081, -1.206], ["Te", 0.75, 0.75, -1.122], ["Te", 0.25, 0.25, 1.122], ["Te", 0.6939, 0.8919, 1.206], ["Te", 0.8061, 0.6081, 1.206], ["O", 0.6355, 0.1395, -1.119], ["O", 0.8645, 0.3605, -1.119], ["O", 0.5185, 0.4325, -1.096], ["O", 0.9815, 0.0675, -1.096], ["O", 0.1848, 0.5235, -0.97], ["O", 0.3152, 0.9765, -0.97], ["O", 0.0711, 0.807, -0.923], ["O", 0.4289, 0.693, -0.923], ["O", 0.25, 0.25, -0.832], ["O", 0.6883, 0.8753, -0.669], ["O", 0.8117, 0.6247, -0.669], ["O", 0.1883, 0.3754, 0.669], ["O", 0.3117, 0.1246, 0.669], ["O", 0.75, 0.75, 0.832], ["O", 0.5711, 0.307, 0.923], ["O", 0.9289, 0.193, 0.923], ["O", 0.6848, 0.0235, 0.97], ["O", 0.8152, 0.4765, 0.97], ["O", 0.0185, 0.9325, 1.096], ["O", 0.4815, 0.5675, 1.096], ["O", 0.1355, 0.6394, 1.119], ["O", 0.3645, 0.8606, 1.119]], "relaxed_in": "r²SCAN+rVV10"}, "bulk_crystal": {"cell": {"a": 6.539, "b": 7.63, "c": 10.301, "alpha": 68.09, "beta": 82.15, "gamma": 77}, "sites": [["As", "2i", 0.1869, 0.096, 0.1122], ["As", "2i", 0.3082, 0.3871, 0.3912], ["Te", "2i", 0.1843, 0.7559, 0.5182], ["Te", "2i", 0.2721, 0.6022, 0.8474], ["Te", "2i", 0.2888, 0.0445, 0.7941], ["O", "2i", 0.0308, 0.9323, 0.1516], ["O", "2i", 0.0543, 0.3113, 0.1167], ["O", "2i", 0.153, 0.2222, 0.4419], ["O", "2i", 0.1684, 0.5978, 0.4031], ["O", "2i", 0.2059, 0.5322, 0.6834], ["O", "2i", 0.2416, 0.8473, 0.6893], ["O", "2i", 0.2996, 0.1491, 0.9454], ["O", "2i", 0.3298, 0.7923, 0.9303], ["O", "2i", 0.3756, 0.9963, 0.2284], ["O", "2i", 0.4086, 0.4332, 0.2249], ["O", "2i", 0.4952, 0.2972, 0.5115]], "relaxed_in": "r²SCAN+rVV10", "starting_structure": "a calculated one from the Materials Project"}}, "ground_state": {"method": "r²SCAN+rVV10", "program": "dft", "energy_above_hull_meV_per_atom": 0, "magnetic_order": "none"}, "notes_on_the_results": {"notes": ["The layer's gap comes out indirect, with its valence top at a point near k = (0.29, 0.09) and its conduction bottom at a point near k = (0.46, 0.17), but by under 0.1 eV, too little for the method to settle.", "In HSE06, by the DFT code, at the same positions and without spin–orbit coupling, the layer's gap is 5.09 eV, direct or nearly so. The crystal's gap in HSE06 is 4.65 eV.", "In the DFT code's r²SCAN+rVV10, the layer's gap is 4.17 eV with spin–orbit coupling and 4.21 eV without."]}, "run_times": {"this_property": ["r²SCAN+rVV10 single point, 13 runs (32 atoms): from 12 s (6 k-points, cell with vacuum) to 29 s (48 k-points) on 16 vCPUs, summing to 3.5 min.", "r²SCAN+rVV10 relaxation in a fixed cell, 5 runs (32 atoms, 8 k-points, cell with vacuum): from 24 s (6 steps) to 32 s (7 steps) on 16 vCPUs (AMD EPYC), summing to 2.4 min.", "r²SCAN+rVV10 single point with band energies, 4 runs (32 atoms, 8 k-points, cell with vacuum): from 32 s to 50 s (both of those: bands at 32 k-points) on 16 vCPUs (AMD EPYC), summing to 2.8 min.", "HSE06 single point with band energies (32 atoms, 3 k-points, bands at 3 k-points, cell with vacuum): 55 s on 32 vCPUs (AMD EPYC).", "HSE06 single point with band energies (32 atoms, 18 k-points, bands at 3 k-points): 96 s on 16 vCPUs (AMD EPYC).", "r²SCAN+rVV10+SOC single point with band energies (32 atoms, 6 k-points, bands at 16 k-points, cell with vacuum): 59 s on 16 vCPUs (AMD EPYC).", "Together these used 3.5 vCPU-hours."]}}